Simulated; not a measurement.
{"formula": "AgInAl4Te8", "space_group": "C2", "property": "band gap", "method": {"name": "HSE06, without phonons or spin–orbit coupling, but for the values that name the coupling", "program": "dft", "known_error": "In our tests on 80 compounds of Cu or Ag, HSE06 missed the measured gap by 0.35 eV on average, and was usually too narrow."}, "notes": ["The change that spin–orbit coupling makes to the gap is from HSE06 made self-consistent with it."], "structure": {"cell": {"a": 8.695, "b": 11.82, "c": 8.694, "beta": 90.23}, "sites": [["Ag", "2a", 0, 0, 0], ["In", "2b", 0, 0.5066, 0.5], ["Al", "2a", 0, 0.5156, 0], ["Al", "2b", 0, 0.9905, 0.5], ["Al", "4c", 0.2397, 0.7537, 0.2458], ["Te", "4c", 0.007, 0.3678, 0.2355], ["Te", "4c", 0.0167, 0.8642, 0.7416], ["Te", "4c", 0.2315, 0.1399, 0.4889], ["Te", "4c", 0.2447, 0.6399, 0.9903]], "relaxed_in": "r²SCAN+rVV10", "starting_structure": "a calculated one from the Materials Project"}, "values": {"band_gap_eV": 1.23, "gap_type": "direct", "valence_top_at": "Γ", "conduction_bottom_at": "Γ", "least_direct_gap_eV": 1.23, "band_gap_with_spin_orbit_eV": 1.05, "least_direct_gap_with_spin_orbit_eV": 1.05}, "ground_state": {"method": "r²SCAN+rVV10", "program": "dft", "energy_above_hull_meV_per_atom": 0, "band_gap_eV": 0.82, "band_gap_with_spin_orbit_eV": 0.67, "magnetic_order": "none"}, "run_times": {"this_property": ["HSE06 single point with band energies (14 atoms, 45 k-points, bands at 6 k-points): 81 s on 32 vCPUs (AMD EPYC).", "HSE06 single point (14 atoms, 45 k-points): 2.2 min on 32 vCPUs (AMD EPYC).", "HSE06 single point (14 atoms, 8 k-points): 18 s on 16 vCPUs (AMD EPYC).", "HSE06+SOC single point (14 atoms, 8 k-points): 1.8 min on 16 vCPUs (AMD EPYC).", "Together these used 2.4 vCPU-hours."]}}